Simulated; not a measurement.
{"property": "XPS core-level shifts at a defect", "host": "wurtzite AlN", "formula": "AlN", "space_group": "P6_3mc", "defect": "Cl on a site of N", "symbol": "Cl_N(+2)", "charge": 2, "series": ["Core-level shifts of the host's atoms around a guest on a site of N in wurtzite AlN"], "method": "Every value is calculated by DFT, and not measured, in the plane-wave PAW program VASP 6.6.1. The cell has 160 sites, on a lattice from r²SCAN in our DFT code, with one mean-value k-point, a cutoff of 410 eV and the PAW files Al_GW, Cl_GW and N. The start is the lowest state of this charge in an earlier search of many sites, shapes and spins, in r²SCAN and HSE06. Its relaxation is in the meta-GGA r²SCAN, as a closed shell. That state's bonds, charges and core levels are used to choose at most three atoms, within 5.5 Å of the defect. On that structure, r²SCAN, the screened hybrid HSE06 and the GGA PBEsol give each one's binding energy as the difference of two total energies (ΔSCF), without and with a whole core hole. Its electron leaves the cell, the valence electrons relax, and the atoms and the other core electrons are held. The hole has no spin, and there is no spin–orbit coupling. Such an energy holds a constant of the PAW file, so only its shift is given, from a reference in the same supercell. Our own code aligns each cell with the perfect one by its far atoms' core levels, and takes out the potential of a charged defect's images, as Kumagai and Oba's point charges (Phys. Rev. B 89, 195205) in the crystal's calculated static permittivity. Bader charges are from critic2, with the smooth valence density summed in the whole density's basins, so they can differ from all-electron ones. The warm-ups start from neutral atoms' density, which in a charged cell draws a harmless warning from VASP's mixer (BRMIX).", "definitions": "A positive shift is to a higher binding energy. It's that between two peaks of one sample, with one Fermi level, in the limit of few defects. A defect that moves the Fermi level also moves all the peaks together, which isn't counted. A charged defect's own potential is counted, with no screening by free carriers or by a nearby defect of the other sign. The initial-state part is from the Kohn–Sham core level in the ground state, and the screening part is the rest, which is negative where the electrons screen the hole better than at the reference. The final state is the one that an SCF with a closed shell reached, and there are no satellites, widths or intensities. Few atoms lie beside a dilute defect, so a shift doesn't show that its peak could be seen. A small v is a vacancy.", "lab_check": "This method missed its lab check, whose mark was a mean miss of 25%. On 36 shifts of a host's atom with one or two known bonds changed, r²SCAN's mean miss was 0.63 eV, or 56% of the measured shifts' mean size (59% in HSE06 and 52% in PBEsol). Of the 34 that were measured at 0.3 eV or more, it gave 33 the right sign and 1 almost no shift, but it gave the smaller shift of Si–H in silicon the wrong sign. All are lines of O, C, Si, Ge or As, so no metal's line was checked, and none was measured at a lone defect in a bulk crystal. They are of the same bond at a surface, at an interface or in a film, where its strain, screening and charge differ. Our shift was too large in 13 of the 14 where our defect was charged (mostly O–H), and too small in 15 of the 22 where it was neutral. On 6 shifts between two forms of a guest, mostly in heavily doped or implanted samples, r²SCAN's mean miss was 2.55 eV (89%), with every sign right. Most of that miss is from two shifts in SiO₂ between forms of opposite charge, which it made about 2.5 times too large.", "known_error": "In our tests in r²SCAN, a cell about twice as large moved 35 shifts at 16 charged defects by a mean 0.02 eV (1.5% of their mean size) and at most 0.08, and 12 shifts at 6 neutral ones by a mean 0.04 eV (6%) and at most 0.15, at a deep defect in silicon. A cutoff of 600 eV with harder PAW files for the light elements moved 20 shifts by a mean 0.01 eV (0.7%). Like atoms' core levels in the perfect cells differ by up to 0.04 eV, and mostly by under 0.01, so a shift of under 0.1 eV means little. Searching 47 defects again, with three times the random moves, found a state that was over 0.1 eV lower at 5 of their 154 stable charges (3%), all in oxides.", "notes": ["Cl's own line isn't given, as this defect is the reference for Cl's other forms in this crystal.", "In our tests on a few gas molecules, the frozen core of this PAW file for Al put two Al 2p shifts a mean 0.15 eV (12%) off all-electron ΔSCF's in PySCF."], "lines": [{"line": "Al 2p", "atom": "Al2", "which": "the Al whose bonds the defect changes most, or one of several such, which is on or near a site of its own, 2.3 Å from the nearest part of the defect", "neighbours_in_r²SCAN": "3 N at 1.82 to 1.83 Å and 1 Cl at 2.29 Å", "Bader_charge_in_r²SCAN_e": 2.38, "against": "the line of Al in the perfect crystal", "shift_eV": {"r²SCAN": 1.56, "HSE06": 1.58, "PBEsol": 1.49}, "agreement_between_methods": "The three methods agree on the sign. They span 0.09 eV, or 6% of their mean size.", "parts_in_r²SCAN_eV": {"initial_state": 1.56, "screening": 0.0}, "alignment_and_images_included_in_r²SCAN_eV": 0.85, "reference_sites_in_r²SCAN": [{"neighbours": "4 N at 1.89 to 1.90 Å", "Bader_charge_e": 2.4}]}, {"line": "N 1s", "atom": "N18", "which": "of the N at and around the defect, the one with the largest initial-state shift, which is on or near a site of its own, 4.7 Å from the nearest part of the defect", "neighbours_in_r²SCAN": "5 Al at 1.93 to 2.28 Å", "Bader_charge_in_r²SCAN_e": -2.43, "against": "the line of N in the perfect crystal", "shift_eV": {"r²SCAN": 1.31, "HSE06": 1.31, "PBEsol": 1.27}, "agreement_between_methods": "The three methods agree on the sign. They span 0.04 eV, or 3% of their mean size.", "parts_in_r²SCAN_eV": {"initial_state": 1.44, "screening": -0.13}, "alignment_and_images_included_in_r²SCAN_eV": 0.79, "reference_sites_in_r²SCAN": [{"neighbours": "4 Al at 1.89 to 1.90 Å", "Bader_charge_e": -2.4}]}], "structure_in_r²SCAN": {"shape": "One Cl lies on a 4-fold site of N, with 4 Al at 2.29 to 2.47 Å. Of the host's other atoms, these have drawn together: Al–N from 3.08 to 2.28 Å.", "largest_force_eV_per_Å": 0.02, "triplet_above_the_closed_shell_at_this_structure_and_k_point_eV": 5.55, "nearest_and_most_shifted_atoms": {"columns": "atom, x, y and z (Å from the defect's middle), Bader charge (e), and initial-state shift (eV; Al 2p and N 1s) from its own site in the perfect crystal, or for one of the defect's own atoms from its reference", "rows": ["Cl1 0.000 0.000 0.000 -0.98 –", "Al2 1.849 1.071 0.812 +2.38 +1.56", "Al3 -1.848 1.073 0.813 +2.38 +1.56", "Al4 0.001 -2.140 0.812 +2.38 +1.56", "Al5 0.001 0.000 -2.471 +2.40 +1.46", "N6 -1.590 0.920 -2.454 -2.38 +0.93", "N7 1.592 0.920 -2.453 -2.39 +0.93", "N8 0.002 -1.839 -2.454 -2.39 +0.93", "N9 -3.136 0.002 0.092 -2.39 +1.07", "N10 3.139 0.000 0.092 -2.39 +1.07", "N11 -1.570 -2.723 0.091 -2.39 +1.07", "N12 1.572 -2.723 0.090 -2.39 +1.07", "N13 1.572 2.725 0.094 -2.39 +1.08", "N14 -1.570 2.726 0.094 -2.39 +1.08", "N15 1.565 0.905 2.617 -2.39 +1.13", "N16 0.001 -1.808 2.616 -2.39 +1.13", "N17 -1.563 0.907 2.617 -2.39 +1.13", "N18 0.002 0.001 -4.749 -2.43 +1.44"]}, "primitive_cell_Å": ["3.1071 0.0000 0.0000", "-1.5536 2.6908 0.0000", "0.0000 0.0000 4.9789"], "supercell_matrix": [[-4, 0, 0], [1, -2, 2], [2, 5, 0]], "nearest_image_Å": 12.4}, "run_times": ["r²SCAN relaxation in VASP, with core levels and a triplet's single point (160 atoms): 262 s on 16 vCPUs (AMD EPYC).", "r²SCAN relaxation of the perfect cell in VASP, with core levels (160 atoms): 205 s on 16 vCPUs (AMD EPYC).", "r²SCAN single point in VASP, and its Bader charges in critic2, 2 runs (160 atoms): 245 to 279 s each on 16 vCPUs (AMD EPYC).", "r²SCAN single points without a core hole and with each, in VASP, from a semilocal warm-up, 3 runs (160 atoms): 252 to 509 s each on 16 vCPUs (AMD EPYC, Intel Xeon).", "HSE06 single point without a core hole, in VASP, from a semilocal warm-up, 2 runs (160 atoms): 392 to 627 s each on 16 vCPUs (AMD EPYC, Intel Xeon).", "HSE06 single point with a core hole, in VASP, from a semilocal warm-up, 4 runs (160 atoms): 383 to 580 s each on 16 vCPUs (AMD EPYC, Intel Xeon).", "PBEsol single points without a core hole and with each, in VASP, from a semilocal warm-up, 3 runs (160 atoms): 89 to 271 s each on 16 vCPUs (AMD EPYC, Intel Xeon).", "PBEsol single point without a core hole, in VASP, from a semilocal warm-up (160 atoms): 59 s on 16 vCPUs (Intel Xeon)."]}